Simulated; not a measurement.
{"formula": "Ti5Si2C3", "space_group": "R-3m", "property": "Bader charges", "method": {"name": "r²SCAN, with Bader's analysis of the density", "program": "our DFT code", "known_error": "In our tests on over 100 crystals, our DFT code's and VASP's mean charges of an element differed by 0.01 e in the median, and by about 0.3 e at most, in perchlorates, where our DFT code's match a calculation with all the electrons."}, "notes": ["Sites are numbered by element in the order of the structure's list, and are given only where an element's atoms differ by 0.05 e or more.", "A Bader charge is not an oxidation state: in a salt it's usually smaller, and in an alloy it also counts how the atoms share the space.", "Our own script averages the atoms' charges, and gives any maximum of the density on a bond between two like atoms of a non-metal or metalloid to those atoms.", "Electrons between the atoms, as in an electride, count as an atom's unless the density has a maximum there."], "structure": {"cell": {"a": 3.06, "c": 45.691}, "sites": [["Ti", "3a", 0, 0, 0], ["Ti", "6c", 0, 0, 0.1921], ["Ti", "6c", 0, 0, 0.2809], ["Si", "6c", 0, 0, 0.0967], ["C", "3b", 0, 0, 0.5], ["C", "6c", 0, 0, 0.3614]], "relaxed_in": "r²SCAN", "starting_structure": "a calculated one, made by putting other elements into a structure from the Materials Project or the Crystallography Open Database and relaxing it with the learned potential PET-OMat"}, "values": {"mean_charges_e": {"Ti": 1.59, "Si": -1.06, "C": -1.94}, "charges_of_unlike_sites_e": {"Ti1": 1.75, "Ti2": 1.54, "Ti3": 1.56, "C1": -2.01, "C2": -1.91}, "mean_basin_volumes_Å3": {"Ti": 8.8, "Si": 20.8, "C": 12.7}}, "ground_state": {"method": "r²SCAN", "program": "our DFT code", "energy_above_hull_meV_per_atom": 13, "magnetic_order": "none"}, "run_times": {"this_property": ["Our DFT code, r²SCAN single point with Bader charges (10 atoms, 1,024 k-points): 33 s on 4 vCPUs (Intel Xeon)."]}}